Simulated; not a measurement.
{"formula": "TlFePaO5", "space_group": "P-1", "property": "magnetic ordering temperature, exchange couplings and magnons", "method": {"name": "r²SCAN+U (U = 2.5 eV on Fe) fit to collinear orders' energies, with a classical Monte Carlo", "program": "The DFT code and UppASD 6.0.2", "known_error": "On oxides and fluorides with a U it was mostly too low, and came within a quarter of the measured ordering temperature for 7 of 9 in our first test but only 1 of 11 in a second, where it gave 0.1 to 2 times the measured one, and it was far too high for a ferromagnetic iodide."}, "notes": ["The couplings are from the energies of collinear orders, with the relaxed crystal held. 21 runs were made, in cells of up to 64 atoms. The k-meshes have 20 to 40 points.", "The magnons are from linear spin-wave theory without anisotropy.", "The Curie–Weiss temperature is much rougher than an ordering temperature, and can have the wrong sign where couplings compete.", "A coupling's neighbours are the number of such pairs that an atom of its first site has, on average.", "With the same couplings, quantum spins S would have mean-field and Curie–Weiss temperatures (S + 1)/S times as large as these classical ones.", "With a U the couplings and magnons may still be too strong. Classical spins order too low, which can hide that in the temperature.", "The values leave out spin–orbit coupling.", "The remaining notes are on the crystal's structure and ground state.", "Few compounds of Pa have been made, so a missing competing phase is likelier than usual.", "In our tests on oxides, the gap in r²SCAN with a U missed measured ones by 0.5 eV on average, and was about as often too wide as too narrow.", "r²SCAN+U can choose the wrong magnetic order, or give one to a crystal that really has none."], "structure": {"cell": {"a": 6.017, "b": 6.166, "c": 8.052, "alpha": 106.06, "beta": 102.18, "gamma": 109.03}, "sites": [["Tl", "2i", 0.3361, 0.677, 0.2881], ["Fe", "2i", 0.3136, 0.6893, 0.7424], ["Pa", "1a", 0, 0, 0], ["Pa", "1b", 0, 0, 0.5], ["O", "2i", 0.046, 0.6704, 0.8302], ["O", "2i", 0.0652, 0.9059, 0.2454], ["O", "2i", 0.2749, 0.3779, 0.5912], ["O", "2i", 0.3085, 0.8829, 0.5947], ["O", "2i", 0.384, 0.1979, 0.0744]], "relaxed_in": "r²SCAN+U (U = 2.5 eV on Fe)", "starting_structure": "a calculated one from the Alexandria database"}, "values": {"neel_temperature_K": null, "mean_field_temperature_K": 372, "curie_weiss_temperature_K": 155, "model_keeps_the_order": true, "magnon_bandwidth_meV": 84, "fastest_magnon_speed_km_per_s": 20, "slowest_magnon_speed_km_per_s": 1.2, "mean_spins_with_what_they_induce_μB": {"Fe": 4.2}, "chief_couplings": [{"pair": "Fe–Fe", "distance_Å": 4.23, "neighbours": 1, "spins": "opposed", "J_meV": 12.3}, {"pair": "Fe–Fe", "distance_Å": 4.31, "neighbours": 1, "spins": "opposed", "J_meV": -2.4}, {"pair": "Fe–Fe", "distance_Å": 5.27, "neighbours": 1, "spins": "opposed", "J_meV": -0.5}, {"pair": "Fe–Fe", "distance_Å": 5.7, "neighbours": 1, "spins": "opposed", "J_meV": -1.2}, {"pair": "Fe–Fe", "distance_Å": 6.02, "neighbours": 2, "spins": "parallel", "J_meV": 23.8}, {"pair": "Fe–Fe", "distance_Å": 6.17, "neighbours": 2, "spins": "parallel", "J_meV": -2.5}, {"pair": "Fe–Fe", "distance_Å": 6.43, "neighbours": 1, "spins": "opposed", "J_meV": -16.9}, {"pair": "Fe–Fe", "distance_Å": 6.57, "neighbours": 1, "spins": "opposed", "J_meV": -2.8}, {"pair": "Fe–Fe", "distance_Å": 7.07, "neighbours": 2, "spins": "parallel", "J_meV": 12.8}, {"pair": "Fe–Fe", "distance_Å": 7.31, "neighbours": 1, "spins": "opposed", "J_meV": -2.1}, {"pair": "Fe–Fe", "distance_Å": 7.46, "neighbours": 1, "spins": "opposed", "J_meV": -14.6}]}, "ground_state": {"method": "r²SCAN+U", "program": "dft", "energy_above_hull_meV_per_atom": 165, "magnetic_order": "antiferromagnetic"}, "notes_on_the_results": {"notes": ["They are fitted to E = −Σ J e·e over pairs of unit vectors, so a positive J favours parallel spins. There are 13 couplings, out to 8.2 Å, which take in those of longer bonds. Of the couplings, 2 are too small to tell from none, and taken as none. The fit has no separate term for 2 bonds within that reach, the shortest at 7.50 Å, so their couplings are either missing or taken in by others. The fit misses the energies by 0.48 meV per spin, where those energies span 95 meV per spin.", "All of one atom's couplings add up to: Fe +96.1 meV. In such a sum each counts as positive where it favours this order. In the model, parallel spins lie 28 meV per spin above this order, with the structure held.", "In the model this order is stable against every small turn, so no spiral, canting or other order lies lower.", "In a classical Monte Carlo (UppASD) it orders at 218 K, against 372 K in mean field. In one direction the order has next to no stiffness, so the Monte Carlo's figure depends much on the shape of the sample that was simulated, and isn't given as a value.", "The remaining notes are on the crystal's structure and ground state.", "The crystal's relaxation began in space group C2/c with 16 atoms in the primitive cell, and didn't keep that symmetry."]}, "run_times": {"this_property": ["r²SCAN+U single point, 21 runs (spin-polarised): from 96 s (32 atoms, 40 k-points) to 17 min (64 atoms, 24 k-points) on 16 vCPUs, summing to 2.5 h.", "UppASD, classical Heisenberg Monte Carlo temperature scan with the model's ground state and spin waves (4 spins and 28 couplings per cell, supercells of some thousands of spins): 21 s on 16 vCPUs (AMD EPYC).", "Together these used 39 vCPU-hours."]}}